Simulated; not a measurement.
{"material": "amorphous SiO₂/largely crystalline HfO₂ with an oxide layer of 75% Li and 25% Na", "family": "dipole layers between amorphous silica and largely crystalline hafnia", "design": {"dopant": "Li", "codopant": "Na", "share": 25}, "added_cations_1e14_per_cm2": {"Li": 5.44, "Na": 1.81}, "method": "Learned potentials made this structure. NEP89 quenched the two films, and PET-MAD relaxed them, and then, with every mass set to 25 u, melted the middle of the stack at 5000 K, held it at 3200 K for 4.5 ps, cooled it to 1400 K in 9 ps and then to 100 K, and relaxed it. r²SCAN at 500 eV (PAW, Γ point, dipole correction) then relaxed it for up to 12 steps, towards 0.12 eV/Å. Atoms tagged 0 stayed where the potentials put them, and those tagged 2 moved as one body. The undoped stacks' and crystalline oxides' values were calculated beforehand in the DFT code, with the same PAW files. A threshold shift is the vacuum step of a blank, which is the same stack with a layer of HfO₂, less this stack's.", "check_against_measurements": "This method missed its check: for six elements, differences between mean shifts were 0.32 V off, where 0.25 was allowed and predicting no change gives 0.44. That supports a large change's direction, and not its size. The other quantities are unchecked. No measured shift was compared for Li. No measured shift was compared for Na.", "limits": "There is no silicon channel, gate metal or fixed charge, and the layer was put at the interface by hand. The potentials have no explicit long-range electrostatics. PET-MAD's energies favour large dipoles more than r²SCAN's do, so it probably exaggerates differences between layers. The slab's free faces can set its gap. The melt's height is fixed by an assumed volume for each oxide, which the added thickness mostly repeats.", "note": "This is one small glass. Its step scatters from glass to glass by 0.6 to 1.2 V, depending on the layer, so only the mean of many is a prediction. A state's shares are as the DFT code divides it among the atoms, and another division would give other shares.", "zero_of_the_shifts": "The blank only adds HfO₂ to HfO₂, which should shift nothing, yet its vacuum step lies 0.26 ± 0.05 V from that of the stack with no layer, for an unknown cause. So the zero of these shifts is unsure by about that much, and those from the blank were mostly more negative than the measured ones.", "threshold_shift_of_all_cells_V": {"mean": -1.028, "standard_error": 0.078, "cells": 127, "mean_from_the_stack_with_no_layer": -0.762}, "r2SCAN": {"vacuum_step_hafnia_less_silica_eV": 0.048, "slab_gap_eV": 3.907, "highest_filled_state_shares": {"O": 0.95, "Si": 0.0, "Hf": 0.05, "Li": 0.0, "Na": 0.0}, "lowest_empty_state_shares": {"O": 0.65, "Si": 0.25, "Hf": 0.02, "Li": 0.05, "Na": 0.02}, "threshold_shift_V": -1.743, "largest_force_left_eV_per_angstrom": 0.084, "dopants": {"Li": {"effective_coordination_number": 2.73, "oxygen_bond_angstrom": 1.915, "share_of_its_oxygens_on_Si": 0.79, "share_of_its_oxygens_on_Hf": 0.43}, "Na": {"effective_coordination_number": 5.27, "oxygen_bond_angstrom": 2.46, "share_of_its_oxygens_on_Si": 0.75, "share_of_its_oxygens_on_Hf": 0.42}}, "Si_O_Si_bridges": 43, "oxygens_on_one_Si": 10, "O_O_bonds": 0}, "structure_from_the_learned_potentials": {"cell_angstrom": [10.5, 10.5, 27.0], "elements": "O O O O O Si Si O O O O O O O Si O O Si O O O Si Si Si Si O O Si O O O Si O Si O O O O O O O Si O O O Si O Si O O Si Si O O Si O Si O O Si Si O O O Si O Si O O Si O Si O O O O Hf Hf O Hf Hf O O O O O O O O Hf O O Hf Hf O Hf O Hf Hf O O O Hf O Hf Hf O Hf O Hf O O O O Hf O Hf Hf O Hf O Hf O Hf O O O O O O O O O O O O O O O Hf Hf Hf O O Li Na Li O Li Li Li Li O O O Na", "tags": "000100001100000111100001011101001111100100100110101111101101001110011110211212212211111222212122211111211222112122121222111211122212112221212112111111111111", "positions_angstrom": [[8.595, 2.858, 5.072], [7.49, 2.323, 7.382], [4.572, 2.184, 7.666], [2.263, 4.41, 11.982], [8.938, 7.068, 8.323], [7.246, 3.088, 5.973], [4.482, 1.883, 6.077], [7.182, 4.684, 6.255], [7.343, 3.311, 11.866], [5.945, 9.993, 11.577], [0.291, 10.341, 7.736], [3.583, 8.041, 5.62], [9.866, 8.601, 6.03], [5.073, 6.066, 6.184], [10.054, 2.414, 5.674], [8.143, 6.485, 13.437], [9.931, 4.752, 12.24], [4.75, 2.061, 9.266], [4.672, 0.427, 9.408], [5.875, 2.416, 5.393], [7.478, 7.368, 6.222], [3.532, 6.531, 6.224], [8.811, 2.454, 8.304], [6.035, 8.481, 10.992], [6.568, 6.095, 6.758], [8.665, 3.57, 9.445], [2.573, 9.414, 10.303], [4.988, 0.16, 12.734], [2.935, 6.519, 7.744], [3.556, 5.008, 9.732], [10.207, 0.818, 5.336], [3.209, 9.513, 6.208], [3.617, 2.577, 10.314], [9.971, 9.054, 11.667], [0.892, 9.634, 12.227], [3.372, 0.201, 12.415], [8.968, 1.121, 9.254], [2.65, 5.409, 5.41], [6.499, 6.269, 8.38], [6.113, 2.957, 9.669], [4.184, 0.282, 5.832], [2.167, 3.931, 5.951], [1.018, 5.696, 9.436], [8.343, 9.506, 7.849], [10.048, 2.59, 7.284], [7.657, 6.718, 9.379], [5.511, 1.658, 12.604], [9.527, 10.202, 8.746], [7.536, 5.499, 10.445], [0.786, 3.398, 5.248], [3.522, 4.058, 11.063], [2.459, 9.419, 11.927], [9.986, 9.3, 10.008], [4.864, 8.38, 9.854], [9.629, 6.167, 12.868], [2.064, 4.099, 7.586], [3.83, 9.526, 9.286], [3.006, 8.109, 12.71], [1.741, 9.798, 5.612], [7.333, 3.878, 10.344], [8.673, 8.107, 7.054], [3.147, 9.31, 7.81], [10.003, 7.395, 11.717], [6.051, 7.595, 12.32], [6.808, 7.359, 13.776], [3.262, 2.797, 5.546], [2.335, 5.307, 8.656], [7.392, 8.099, 10.168], [6.17, 3.413, 14.33], [5.976, 3.197, 12.795], [8.813, 9.796, 12.415], [0.245, 10.005, 6.146], [3.853, 2.867, 21.862], [5.01, 2.867, 18.232], [0.272, 6.402, 14.019], [1.411, 2.866, 21.922], [6.23, 2.898, 16.351], [2.56, 4.616, 21.496], [9.061, 8.116, 19.908], [0.98, 9.959, 16.587], [10.472, 6.365, 20.398], [9.101, 9.871, 21.858], [1.866, 4.949, 16.978], [4.812, 6.114, 18.242], [10.433, 8.212, 16.292], [2.423, 10.152, 17.793], [2.307, 9.814, 15.058], [9.101, 2.87, 21.86], [6.659, 2.868, 21.915], [2.559, 1.116, 21.495], [6.34, 1.118, 20.097], [10.163, 6.325, 18.12], [7.806, 4.618, 21.489], [3.603, 4.435, 17.853], [1.411, 9.864, 21.921], [10.474, 2.868, 20.392], [9.063, 1.124, 19.904], [0.935, 3.086, 16.44], [3.835, 1.016, 17.852], [4.838, 1.222, 16.091], [7.257, 8.588, 14.76], [1.702, 2.829, 14.672], [2.56, 8.115, 21.498], [9.993, 4.585, 16.078], [0.698, 6.307, 16.007], [5.222, 6.368, 20.388], [6.336, 4.618, 20.098], [7.807, 8.117, 21.49], [5.33, 10.182, 18.162], [5.878, 6.302, 16.583], [3.813, 1.118, 19.91], [10.403, 1.144, 16.283], [6.66, 6.368, 21.913], [3.853, 9.87, 21.867], [9.019, 8.131, 17.859], [3.811, 8.122, 19.911], [6.125, 9.999, 16.247], [7.81, 1.118, 21.487], [1.088, 1.117, 20.106], [10.475, 9.866, 20.391], [7.219, 4.714, 16.439], [8.775, 4.613, 17.745], [7.686, 2.803, 17.896], [5.222, 2.868, 20.389], [4.854, 4.16, 12.064], [7.579, 6.818, 17.592], [7.444, 1.198, 15.974], [1.086, 4.618, 20.11], [1.413, 6.365, 21.928], [3.856, 6.368, 21.864], [7.848, 9.716, 17.384], [6.661, 9.869, 21.916], [5.604, 6.545, 14.515], [10.192, 9.916, 18.286], [9.058, 4.624, 19.905], [3.809, 4.622, 19.908], [9.101, 6.367, 21.869], [2.514, 2.591, 17.578], [1.088, 8.112, 20.109], [8.808, 1.127, 17.663], [5.222, 9.869, 20.392], [3.627, 8.357, 14.75], [10.154, 2.938, 18.198], [6.338, 8.119, 20.099], [0.568, 4.635, 10.85], [7.791, 0.987, 11.45], [0.902, 3.759, 13.204], [4.703, 4.517, 16.223], [2.677, 1.216, 14.389], [1.847, 6.493, 12.795], [8.504, 9.792, 14.192], [0.095, 7.211, 9.63], [5.086, 9.909, 14.145], [4.957, 8.281, 16.283], [2.525, 6.84, 15.296], [3.796, 4.741, 14.232]]}, "structure_after_r2SCAN": {"cell_angstrom": [10.5, 10.5, 27.0], "elements": "O O O O O Si Si O O O O O O O Si O O Si O O O Si Si Si Si O O Si O O O Si O Si O O O O O O O Si O O O Si O Si O O Si Si O O Si O Si O O Si Si O O O Si O Si O O Si O Si O O O O Hf Hf O Hf Hf O O O O O O O O Hf O O Hf Hf O Hf O Hf Hf O O O Hf O Hf Hf O Hf O Hf O O O O Hf O Hf Hf O Hf O Hf O Hf O O O O O O O O O O O O O O O Hf Hf Hf O O Li Na Li O Li Li Li Li O O O Na", "tags": "000100001100000111100001011101001111100100100110101111101101001110011110211212212211111222212122211111211222112122121222111211122212112221212112111111111111", "positions_angstrom": [[8.595, 2.858, 5.072], [7.49, 2.323, 7.382], [4.572, 2.184, 7.666], [2.178, 4.13, 11.886], [8.938, 7.068, 8.323], [7.246, 3.088, 5.973], [4.482, 1.883, 6.077], [7.182, 4.684, 6.255], [7.336, 3.321, 11.855], [5.822, 9.953, 11.55], [0.291, 10.341, 7.736], [3.583, 8.041, 5.62], [9.866, 8.601, 6.03], [5.073, 6.066, 6.184], [10.054, 2.414, 5.674], [7.994, 6.409, 13.349], [9.892, 4.807, 12.175], [4.808, 2.015, 9.243], [4.777, 0.376, 9.331], [5.875, 2.416, 5.393], [7.478, 7.368, 6.222], [3.532, 6.531, 6.224], [8.811, 2.454, 8.304], [5.95, 8.448, 10.959], [6.568, 6.095, 6.758], [8.673, 3.587, 9.425], [2.572, 9.53, 10.278], [4.923, 0.175, 12.721], [2.935, 6.519, 7.744], [3.536, 4.935, 9.719], [10.207, 0.818, 5.336], [3.209, 9.513, 6.208], [3.652, 2.477, 10.265], [9.903, 9.106, 11.674], [0.849, 9.665, 12.201], [3.303, 0.292, 12.412], [8.959, 1.121, 9.245], [2.65, 5.409, 5.41], [6.499, 6.269, 8.38], [6.154, 2.925, 9.655], [4.184, 0.282, 5.832], [2.167, 3.931, 5.951], [1.021, 5.726, 9.424], [8.343, 9.506, 7.849], [10.048, 2.59, 7.284], [7.648, 6.734, 9.379], [5.551, 1.631, 12.561], [9.527, 10.202, 8.746], [7.534, 5.508, 10.433], [0.786, 3.398, 5.248], [3.485, 3.939, 11.017], [2.421, 9.492, 11.894], [9.966, 9.306, 10.009], [4.799, 8.327, 9.81], [9.514, 6.187, 12.835], [2.064, 4.099, 7.586], [3.837, 9.534, 9.267], [2.996, 8.19, 12.649], [1.741, 9.798, 5.612], [7.35, 3.886, 10.338], [8.673, 8.107, 7.054], [3.147, 9.31, 7.81], [9.893, 7.451, 11.729], [5.956, 7.546, 12.262], [6.71, 7.336, 13.72], [3.262, 2.797, 5.546], [2.335, 5.307, 8.656], [7.334, 8.118, 10.145], [6.139, 3.41, 14.291], [5.955, 3.191, 12.762], [8.753, 9.891, 12.389], [0.245, 10.005, 6.146], [3.771, 2.865, 21.789], [4.945, 2.864, 18.162], [0.058, 6.466, 14.05], [1.329, 2.864, 21.849], [6.175, 2.876, 16.295], [2.478, 4.613, 21.424], [8.979, 8.113, 19.835], [0.912, 9.959, 16.512], [10.39, 6.363, 20.325], [9.019, 9.868, 21.785], [1.836, 4.951, 16.866], [4.744, 6.106, 18.161], [10.396, 8.21, 16.264], [2.359, 10.152, 17.704], [2.23, 9.789, 14.974], [9.019, 2.868, 21.788], [6.577, 2.866, 21.842], [2.477, 1.113, 21.423], [6.258, 1.116, 20.024], [10.104, 6.313, 18.046], [7.724, 4.615, 21.416], [3.549, 4.419, 17.78], [1.329, 9.862, 21.848], [10.392, 2.865, 20.319], [8.981, 1.122, 19.831], [0.862, 3.079, 16.366], [3.758, 1.023, 17.788], [4.806, 1.207, 16.052], [7.194, 8.565, 14.68], [1.588, 2.819, 14.584], [2.478, 8.112, 21.425], [9.926, 4.579, 16.022], [0.608, 6.295, 15.994], [5.14, 6.366, 20.315], [6.254, 4.616, 20.025], [7.725, 8.114, 21.417], [5.247, 10.173, 18.111], [5.818, 6.278, 16.521], [3.731, 1.116, 19.837], [10.352, 1.146, 16.201], [6.578, 6.366, 21.841], [3.771, 9.868, 21.795], [8.952, 8.134, 17.795], [3.729, 8.119, 19.838], [6.054, 9.992, 16.239], [7.728, 1.116, 21.415], [1.006, 1.114, 20.033], [10.393, 9.863, 20.318], [7.158, 4.702, 16.391], [8.709, 4.6, 17.685], [7.624, 2.777, 17.818], [5.14, 2.865, 20.316], [4.806, 4.105, 12.021], [7.525, 6.817, 17.512], [7.411, 1.159, 15.88], [1.004, 4.616, 20.038], [1.331, 6.363, 21.856], [3.774, 6.366, 21.792], [7.775, 9.714, 17.351], [6.579, 9.866, 21.843], [5.48, 6.568, 14.466], [10.125, 9.928, 18.21], [8.976, 4.621, 19.832], [3.727, 4.619, 19.835], [9.019, 6.365, 21.796], [2.449, 2.588, 17.486], [1.006, 8.11, 20.036], [8.76, 1.116, 17.59], [5.14, 9.866, 20.319], [3.6, 8.358, 14.714], [10.087, 2.93, 18.12], [6.256, 8.116, 20.026], [0.629, 4.676, 10.866], [7.633, 0.959, 11.343], [0.784, 3.722, 13.106], [4.641, 4.502, 16.145], [2.337, 1.15, 14.122], [1.704, 6.875, 13.222], [8.281, 9.977, 14.155], [0.075, 7.211, 9.697], [5.027, 9.903, 14.111], [4.878, 8.278, 16.255], [2.403, 6.834, 15.077], [3.583, 4.627, 14.177]]}, "run_times": ["melt and quench of 2 cells with the learned potential PET-MAD, 64 runs (156 atoms): 2,222 to 4,991 s each on 4 vCPUs (AMD EPYC, Intel Xeon).", "r²SCAN relaxation, 127 runs (156 atoms): 95 to 758 s each on 16 vCPUs (AMD EPYC, Intel Xeon).", "HSE06 single point, 4 runs (156 atoms): 324 to 595 s each on 16 vCPUs (AMD EPYC, Intel Xeon)."]}